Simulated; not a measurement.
{"formula": "Pd4AgAl", "space_group": "P4/mmm", "property": "orbital make-up of the electronic states", "method": {"name": "r²SCAN, with Löwdin's projections of the states", "program": "our DFT code", "known_error": "In our tests on 61 crystals, our DFT code and VASP agreed within 0.05 eV on a centre and 1 point on a share nine times in ten, but another choice of orbitals often changes a share by 10 to 60% of itself, and typically moves a centre by 0.1 eV, or by 0.3 for an early metal's d and 0.7 for a metal's p."}, "notes": ["Our DFT code projects the states on free atoms' orbitals, made orthogonal by Löwdin's method, and our own script averages over energy, so counts and shares are approximate.", "A shell's centre is the mean energy of the middle 80% of its filled states, over all its element's atoms, and its marks are the means around their 10% and 90% points. Its count includes its share of the bonds, so a formally empty shell has one too.", "Energies are from the Fermi level, and states are counted down to −12 eV, or −17 for Al 3p. A shell may have gaps between its marks, so its centre is a mean and needn't be a level. Weight in a distant band can pull a mark far out, and the centre too.", "Densities of states are of both spins, and are converged to about 5%, except beside narrow peaks and in dips. Those at the Fermi level are averaged over about 0.1 eV, so beside a steep edge they take in its tail.", "The rest of the states lies in shells that aren't named, such as most elements' outer s, or in no orbital, as between the atoms. Most metals' empty p shells aren't projected on, so their neighbours' counts and shares take in part of that weight."], "structure": {"cell": {"a": 2.869, "c": 10.921}, "sites": [["Pd", "2g", 0, 0, 0.3576], ["Pd", "2h", 0.5, 0.5, 0.1794], ["Ag", "1a", 0, 0, 0], ["Al", "1d", 0.5, 0.5, 0.5]], "relaxed_in": "r²SCAN", "starting_structure": "a calculated one from the Alexandria database"}, "values": {"filled_shells": {"Pd 4d": {"electrons_per_atom": 9.4, "centre_eV": -2.73, "lower_mark_eV": -4.9, "upper_mark_eV": -0.8}, "Ag 4d": {"electrons_per_atom": 9.8, "centre_eV": -4.28, "lower_mark_eV": -5.4, "upper_mark_eV": -2.2}, "Al 3p": {"electrons_per_atom": 2.1, "centre_eV": -4.52, "lower_mark_eV": -7.8, "upper_mark_eV": -1.0}}, "states_at_the_fermi_level_per_eV_per_atom": 0.41, "mean_states_per_eV_per_atom_in_ranges_from_the_fermi_level": {"−1.5 to 0 eV": 1.21, "−0.3 to 0 eV": 0.46, "0 to 0.3 eV": 0.37, "0 to 1.5 eV": 0.3}, "shares_at_the_fermi_level_percent": {"Pd 4d": 65, "Al 3p": 12, "Ag 4d": 2, "the rest": 21}, "states_at_the_fermi_level_per_eV_per_atom_of_its_element": {"Pd 4d": 0.4, "Ag 4d": 0.06, "Al 3p": 0.29}}, "ground_state": {"method": "r²SCAN", "program": "our DFT code", "energy_above_hull_meV_per_atom": 34, "magnetic_order": "none"}, "notes_on_the_results": {"notes": ["Within 1.5 eV of the Fermi level the density of states, per eV and atom and averaged over about 0.1 eV, is highest (2.04) at −0.80 eV. Within 1.5 eV of the Fermi level it is lowest (0.25) at +1.15 eV."]}, "run_times": {"this_property": ["Our DFT code, r²SCAN single point with density of states (6 atoms, 576 k-points, 3,174-point k-mesh for the density of states): 27 s on 4 vCPUs (AMD EPYC)."]}}